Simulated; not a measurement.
{"formula": "AlTaO4", "space_group": "Pnc2", "property": "Bader charges", "method": {"name": "r²SCAN, with Bader's analysis of the density", "program": "our DFT code", "known_error": "In our tests on over 100 crystals, our DFT code's and VASP's mean charges of an element differed by 0.01 e in the median, and by about 0.3 e at most, in perchlorates, where our DFT code's match a calculation with all the electrons."}, "notes": ["Sites are numbered by element in the order of the structure's list, and are given only where an element's atoms differ by 0.05 e or more.", "A Bader charge is not an oxidation state: in a salt it's usually smaller, and in an alloy it also counts how the atoms share the space.", "Our own script averages the atoms' charges, and gives any maximum of the density on a bond between two like atoms of a non-metal or metalloid to those atoms.", "The values leave out spin–orbit coupling.", "The remaining notes are on the crystal's structure and ground state.", "In a wide-gap oxide of Ti, V, Nb, Ta, Mo or W, the gap in r²SCAN is typically 0 to 15% below the measured edge of absorption, by our tests."], "structure": {"cell": {"a": 4.836, "b": 4.583, "c": 5.467}, "sites": [["Al", "2a", 0, 0, 0], ["Ta", "2b", 0.5, 0, 0.3481], ["O", "4c", 0.1715, 0.2343, 0.271], ["O", "4c", 0.3202, 0.7166, 0.5442]], "relaxed_in": "r²SCAN", "starting_structure": "a calculated one from the Alexandria database"}, "values": {"mean_charges_e": {"Al": 2.6, "Ta": 3.04, "O": -1.41}, "charges_of_unlike_sites_e": {"O1": -1.45, "O2": -1.37}, "mean_basin_volumes_Å3": {"Al": 3.3, "Ta": 8.9, "O": 12.1}}, "ground_state": {"method": "r²SCAN", "program": "our DFT code", "energy_above_hull_meV_per_atom": 40, "magnetic_order": "none"}, "notes_on_the_results": {"notes": ["The remaining notes are on the crystal's structure and ground state.", "The crystal lies 40 meV per atom above another structure of this formula, a measured one (COD 9004254) in space group Pbcn."]}, "run_times": {"this_property": ["Our DFT code, r²SCAN single point with Bader charges (12 atoms, 300 k-points): 19 s on 4 vCPUs (AMD EPYC)."]}}